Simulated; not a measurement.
{"formula": "Ti2AuC", "space_group": "R-3m", "property": "orbital make-up of the electronic states", "method": {"name": "r²SCAN, with Löwdin's projections of the states", "program": "our DFT code", "known_error": "In our tests on 61 crystals, our DFT code and VASP agreed within 0.05 eV on a centre and 1 point on a share nine times in ten, but another choice of orbitals often changes a share by 10 to 60% of itself, and typically moves a centre by 0.1 eV, or by 0.3 for an early metal's d and 0.7 for a metal's p."}, "notes": ["Our DFT code projects the states on free atoms' orbitals, made orthogonal by Löwdin's method, and our own script averages over energy, so counts and shares are approximate.", "A shell's centre is the mean energy of the middle 80% of its filled states, over all its element's atoms, and its marks are the means around their 10% and 90% points. Its count includes its share of the bonds, so a formally empty shell has one too.", "Energies are from the Fermi level, and states are counted down to −12 eV, or −17 for Ti 3d and C 2p. A shell may have gaps between its marks, so its centre is a mean and needn't be a level. Weight in a distant band can pull a mark far out, and the centre too.", "Densities of states are of both spins, and are converged to about 5%, except beside narrow peaks and in dips. Those at the Fermi level are averaged over about 0.1 eV, so beside a steep edge they take in its tail.", "The rest of the states lies in shells that aren't named, such as most elements' outer s, or in no orbital, as between the atoms. Most metals' empty p shells aren't projected on, so their neighbours' counts and shares take in part of that weight.", "These states are calculated without spin–orbit coupling, which would split Au 5d."], "caution": "The crystal's structure or ground state is in some doubt; see the notes after the results.", "structure": {"cell": {"a": 3.069, "c": 20.424}, "sites": [["Ti", "6c", 0, 0, 0.2238], ["Au", "3a", 0, 0, 0], ["C", "3b", 0, 0, 0.5]], "relaxed_in": "r²SCAN", "starting_structure": "a calculated one from the Alexandria database"}, "values": {"filled_shells": {"Ti 3d": {"electrons_per_atom": 2.8, "centre_eV": -2.34, "lower_mark_eV": -6.5, "upper_mark_eV": -0.2}, "Au 5d": {"electrons_per_atom": 9.6, "centre_eV": -4.59, "lower_mark_eV": -5.7, "upper_mark_eV": -3.0}, "C 2p": {"electrons_per_atom": 3.4, "centre_eV": -3.42, "lower_mark_eV": -5.0, "upper_mark_eV": -2.4}}, "states_at_the_fermi_level_per_eV_per_atom": 0.77, "mean_states_per_eV_per_atom_in_ranges_from_the_fermi_level": {"−1.5 to 0 eV": 0.61, "−0.3 to 0 eV": 0.89, "0 to 0.3 eV": 0.57, "0 to 1.5 eV": 0.58}, "shares_at_the_fermi_level_percent": {"Ti 3d": 67, "Au 5d": 9, "C 2p": 3, "the rest": 21}, "states_at_the_fermi_level_per_eV_per_atom_of_its_element": {"Ti 3d": 1.04, "Au 5d": 0.28, "C 2p": 0.09}}, "ground_state": {"method": "r²SCAN", "program": "our DFT code", "energy_above_hull_meV_per_atom": 31, "magnetic_order": "none"}, "notes_on_the_results": {"notes": ["Within 1.5 eV of the Fermi level the density of states, per eV and atom and averaged over about 0.1 eV, is highest (0.99) at −0.10 eV. It stays above half of that from −1.03 to +0.23 eV. Within 1.5 eV of the Fermi level it is lowest (0.13) at the lower end of that range.", "The remaining notes are on the crystal's structure and ground state.", "Another structure of this formula, one from OQMD in space group Cmcm, lies 31 meV per atom below the crystal."]}, "run_times": {"this_property": ["Our DFT code, r²SCAN single point with density of states (4 atoms, 13×13×13 k-mesh, 25×25×25 k-mesh for the density of states): 11 s on 16 vCPUs (AMD EPYC)."]}}